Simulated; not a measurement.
{"formula": "Sc2GeTe", "space_group": "P6_3/mmc", "property": "vacancy", "of": {"defect": "Ge vacancy", "charge": 0}, "method": {"name": "r²SCAN supercell, relaxed in a fixed cell", "program": "dft", "known_error": "In 25 pure metals the vacancy's energy was 0.3 eV from the measured one on average and up to 1.1 eV off; no alloy or metallic compound was checked, and of magnetic compounds only two oxides, whose O vacancies were 0.3 and 0.9 eV too high."}, "notes": ["It is in a supercell of 56 atoms that repeats every 10.6 Å.", "In the compound the chemical potential of Ge is at most its element's, and wherever it is lower, the vacancy costs less by as much.", "The values leave out spin–orbit coupling."], "caution": "The crystal's structure or ground state is in some doubt; see the notes after the results.", "values": {"formation_energy_with_its_atom_put_in_its_element_eV": 2.46, "the_same_with_no_atom_moved_eV": 2.64, "element_as": "Ge (space group Fd-3m)", "change_of_net_moment_muB": 0.0}, "structure": {"cell": {"a": 4.018, "c": 13.396}, "sites": [["Sc", "4f", "1/3", "2/3", 0.6078], ["Ge", "2a", 0, 0, 0], ["Te", "2c", "1/3", "2/3", 0.25]], "relaxed_in": "r²SCAN", "starting_structure": "a guess, made by putting other elements into another crystal's structure, and relaxing or resizing it with learned potentials"}, "ground_state": {"method": "r²SCAN", "program": "dft", "energy_above_hull_meV_per_atom": 0, "magnetic_order": "none"}, "notes_on_the_results": {"notes": ["Relaxing moves the nearest atoms: 6 Sc by 0.08 Å outwards.", "A learned potential (PET-OMat) gave DFT its first guess, and found no other low minimum by pushing the atoms around this vacancy.", "The remaining notes are on the crystal's structure and ground state.", "Learned potentials relaxed some other structures of this formula and put them higher, and DFT didn't calculate them, so one may still be lower."]}, "run_times": {"this_property": ["The learned potential PET-OMat, relaxations of a supercell with a vacancy (55 atoms, 1 defect position): 25 s on 16 vCPUs (Intel Xeon).", "r²SCAN relaxation in a fixed cell, 2 runs (18 k-points): 32 s (56 atoms, 4 steps) and 39 s (55 atoms, 5 steps) on 16 vCPUs (Intel Xeon).", "r²SCAN single point, 4 runs (55 atoms): from 28 s (18 k-points, spin-polarised) to 2.3 min (180 k-points) on 16 vCPUs, summing to 4.0 min.", "r²SCAN single point, 2 runs (8 atoms): 12 s (126 k-points) and 39 s (1,260 k-points) on 4 vCPUs (Intel Xeon).", "Together these used 94 vCPU-minutes.", "Its runs, timed or not, include those on the perfect crystal, but not any shared ones behind its element's energy."]}}